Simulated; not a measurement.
{"material": "amorphous Ge₃₀In₂₉Sn₂₉Zn₁₂ oxide", "nominal_atomic_percent": {"Ge": 10.97, "In": 10.6, "O": 63.44, "Sn": 10.6, "Zn": 4.39}, "how_its_cells_were_made": "The learned potential PET-MAD-S 1.6 cooled 6 melts of about 100 atoms (starting temperature 3500 to 3900 K) at 77 to 87 K/ps, with its pressure corrected to DFT's, to 45% of their starting temperature, and then to 300 K in a few ps. VASP, in r²SCAN+rVV10 without spin, then relaxed each glass's atoms and volume at 0 K. Springs kept the hot anions from pairing. So fast a quench leaves more disorder than a real glass has, and the composition may really crystallise or unmix.", "cell": "Number 5 of 6. One cell's values scatter about the glass's.", "atoms_in_the_cell": {"Ge": 11, "In": 10, "O": 63, "Sn": 11, "Zn": 4}, "structure": {"method": "A learned potential's quench, last relaxed in r²SCAN+rVV10 by our DFT code.", "cubic_cell_side_angstrom": 10.744, "positions_angstrom": {"Ge": [[0.62, 7.84, 3.99], [6.12, 5.77, 7.07], [5.69, 9.5, 3.39], [1.07, 3.87, 8.3], [1.63, 2.09, 4.9], [8.08, 9.0, 9.22], [9.26, 5.05, 8.07], [7.21, 6.03, 4.12], [5.18, 1.92, 1.22], [2.49, 8.3, 6.55], [7.52, 0.31, 1.19]], "In": [[6.42, 9.04, 6.61], [5.13, 0.39, 8.79], [1.58, 4.38, 2.71], [10.27, 8.88, 0.82], [7.02, 1.93, 6.54], [9.02, 10.33, 4.51], [5.28, 4.9, 1.41], [2.51, 10.62, 2.31], [9.23, 4.92, 1.02], [4.2, 3.72, 8.25]], "O": [[5.81, 5.17, 3.49], [6.71, 6.71, 5.64], [9.86, 8.84, 9.28], [9.79, 10.21, 6.54], [3.07, 6.72, 6.45], [4.35, 9.21, 9.23], [8.65, 1.65, 0.37], [4.45, 3.16, 2.37], [0.49, 5.19, 1.2], [3.62, 9.5, 6.23], [5.42, 5.35, 8.83], [0.56, 10.58, 1.34], [5.04, 4.49, 6.35], [3.35, 9.17, 1.01], [6.23, 0.87, 10.6], [1.2, 1.07, 3.52], [8.21, 8.19, 7.5], [0.79, 3.58, 4.54], [6.96, 10.12, 8.48], [7.66, 4.85, 7.34], [1.64, 10.69, 9.67], [0.55, 2.27, 8.88], [8.47, 1.73, 8.14], [5.22, 7.02, 0.85], [5.6, 0.38, 6.64], [5.77, 3.3, 0.15], [9.5, 3.26, 2.43], [6.45, 2.67, 4.71], [4.35, 10.64, 3.5], [0.64, 6.1, 4.09], [8.72, 4.28, 9.69], [2.06, 8.41, 3.18], [3.13, 6.92, 9.58], [3.41, 2.18, 5.03], [8.35, 9.74, 0.23], [2.32, 4.0, 7.1], [6.54, 9.48, 1.83], [7.61, 7.44, 3.23], [6.48, 1.34, 2.27], [7.06, 7.7, 9.96], [3.58, 1.8, 8.81], [8.91, 1.63, 5.37], [5.52, 7.44, 7.54], [10.24, 3.78, 7.13], [10.0, 6.33, 6.95], [2.42, 4.01, 9.73], [1.18, 1.31, 6.37], [0.85, 8.37, 5.67], [6.06, 2.55, 8.3], [1.19, 7.76, 0.21], [1.2, 2.55, 1.09], [10.04, 8.8, 3.43], [3.61, 1.15, 0.85], [8.5, 4.87, 4.36], [3.15, 4.79, 4.02], [9.23, 7.12, 0.93], [1.49, 8.51, 8.03], [6.91, 9.76, 4.67], [8.84, 0.38, 2.57], [0.29, 5.31, 9.06], [4.9, 7.93, 3.51], [3.05, 5.7, 1.47], [7.28, 5.44, 1.26]], "Sn": [[2.14, 1.77, 10.2], [10.32, 1.55, 1.76], [7.46, 2.61, 9.74], [7.3, 7.51, 1.27], [10.25, 8.36, 7.35], [10.13, 1.46, 7.13], [2.44, 8.95, 9.86], [3.57, 7.55, 2.11], [1.72, 5.84, 10.53], [5.1, 7.29, 9.48], [4.76, 3.67, 4.39]], "Zn": [[8.19, 2.95, 3.85], [10.17, 5.04, 5.3], [4.1, 0.4, 5.42], [2.29, 5.28, 5.63]]}}, "density": {"method": "The volume that VASP's r²SCAN+rVV10 gave after the learned potential's quench.", "known_error": "It was 4% from the measured density (root mean square) in 45 oxide glasses and dense films.", "g_per_cm3": 6.06}, "thermal_conductivity": {"method": "Calculated by the harmonic theory of Allen and Feldman, in r²SCAN+rVV10 without spin, by our plane-wave PAW DFT code. That relaxed the cell's atoms again at its volume, to 0.003 eV/Å, and found its force constants by perturbation theory, at 500 eV and Γ. They were interpolated to 4×4×4 wavevectors, with the long-ranged forces of the Born charges. A mode's diffusivity sums its couplings to the others by the heat flux, and we gave that sum's delta function a Gaussian's standard deviation of 1.1 meV, which is four spacings of the lower half of the modes. The modes have Bose–Einstein statistics, and the structure is frozen at every temperature. Anharmonicity, the long free paths of sound waves, any electrons' heat and a film's interfaces are left out.", "known_error": "It usually reads low, and it failed its check on films. For about 55 bulk oxide glasses at room temperature, it gave a median 0.8 of the measured value, and 0.65 to 1.1 for eight in ten. About a quarter of those were measured as diffusivities, which we multiplied by our own heat capacities. For 19 oxide and nitride films the median was 0.8 too, but that range was 0.5 to 1.6, and it predicted the changes between one laboratory's films no better than assuming none. In–Zn and In–Ga–Zn oxides read 0.45 to 0.75, and no oxide of Hf or Zr could be checked. Other temperatures are nearly unchecked, and the cold values can be much lower still, as Si₃N₄'s was at 100 K.", "at_300_k_w_per_m_k": 0.782, "along_x_y_and_z_at_300_k_w_per_m_k": [0.836, 0.718, 0.793], "by_temperature_w_per_m_k": {"100 K": 0.437, "150 K": 0.577, "200 K": 0.671, "250 K": 0.736, "300 K": 0.782, "400 K": 0.839, "500 K": 0.87, "600 K": 0.889}}, "dielectric_response": {"method": "Perturbation theory in r²SCAN+rVV10 by our DFT code, on a shifted 2×2×2 mesh, with the ions' part from the harmonic modes at Γ. One soft mode can dominate that part in a cell.", "known_error": "These weren't themselves checked against measurements. In 356 oxide cells both constants were a median 2% above those of a method in VASP, whose static constant erred by about 25% against measured oxides. That one was 1.6 to 1.8 times too high for five of nine films with much La or Zr, and only 0.4 to 0.6 of the four highest measured constants, those of Nb₂O₅, SrTa₂O₆, LaLuO₃ and a bismuth borate.", "electronic_dielectric_constant": 4.03, "static_dielectric_constant": 14.6, "mean_born_charges_e": {"Ge": 3.53, "In": 3.38, "O": -2.01, "Sn": 4.11, "Zn": 2.24}}, "run_times": ["r²SCAN+rVV10 relaxation, perturbation theory with a field and Allen–Feldman sums in our DFT code (99 atoms): 598 s on 16 vCPUs (AMD EPYC)."]}